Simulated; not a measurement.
{"material": "amorphous SiO₂/largely crystalline HfO₂ with an oxide layer of 50% Be and 50% C, at 3.6×10¹⁴ cations/cm²", "family": "thinner and thicker dipole layers between amorphous silica and largely crystalline hafnia", "design": {"dopant": "Be", "codopant": "C", "share": 50, "cations": 4}, "added_cations_1e14_per_cm2": {"Be": 1.81, "C": 1.81}, "method": "Learned potentials made this structure. NEP89 quenched the two films, and PET-MAD relaxed them, and then, with every mass set to 25 u, melted the middle of the stack at 5000 K, held it at 3200 K for 4.5 ps, cooled it to 1400 K in 9 ps and then to 100 K, and relaxed it. r²SCAN at 500 eV (PAW, Γ point, dipole correction) then relaxed it for up to 12 steps, towards 0.12 eV/Å. Atoms tagged 0 stayed where the potentials put them, and those tagged 2 moved as one body. The undoped stacks' and crystalline oxides' values were calculated beforehand in the DFT code, with the same PAW files. A threshold shift is the vacuum step of a blank, which is the same stack with a layer of HfO₂, less this stack's. In trials with C alone, at eight cations a cell, no chain of bonds joined the silica to the hafnia in 12 of 16 cells. The shift of such a cell is that of two separate faces with the oxide between them, and not of a bonded gate stack. About half of the carbon was free CO₂. The blank's layer has as many cations as this one. What HSE06 adds to the blank is taken from a blank with eight. No cell was tested for whether bonds still join the silica to the hafnia.", "check_against_measurements": "At this dose the method failed its check. With La, Al and Y, mean shifts from the blank were 0.165 V off, where predicting no shift gives 0.166, though the three came out in the measured order. From the stack with no layer, which wasn't the check's zero, they were 0.05 V off. The measured values were interpolated or scaled from other doses, and the other elements and quantities are unchecked at this one. No measured shift was compared for Be. No measured shift was compared for C.", "limits": "There is no silicon channel, gate metal or fixed charge, and the layer was put at the interface by hand. The potentials have no explicit long-range electrostatics. PET-MAD's energies favour large dipoles more than r²SCAN's do, so it probably exaggerates differences between layers. The slab's free faces can set its gap. The melt's height is fixed by an assumed volume for each oxide, which the added thickness mostly repeats.", "note": "This is one small glass. Its step scatters from glass to glass by 0.6 to 1.2 V, depending on the layer, so only the mean of many is a prediction. A state's shares are as the DFT code divides it among the atoms, and another division would give other shares.", "zero_of_the_shifts": "The blank only adds HfO₂ to HfO₂, which should shift nothing, yet its vacuum step lies 0.21 ± 0.05 V from that of the stack with no layer, for an unknown cause. So the zero of these shifts is unsure by about that much, and those from the blank were mostly more negative than the measured ones. This layer's mean shift is negative from the blank and positive from the stack with no layer, so the calculation doesn't show which way it moves a threshold.", "threshold_shift_of_all_cells_V": {"mean": -0.078, "standard_error": 0.097, "cells": 120, "mean_from_the_stack_with_no_layer": 0.145}, "r2SCAN": {"vacuum_step_hafnia_less_silica_eV": -1.925, "slab_gap_eV": 4.096, "highest_filled_state_shares": {"Si": 0.01, "O": 0.94, "Hf": 0.02, "C": 0.03, "Be": 0.0}, "lowest_empty_state_shares": {"Si": 0.0, "O": 0.4, "Hf": 0.6, "C": 0.0, "Be": 0.0}, "threshold_shift_V": 0.38, "largest_force_left_eV_per_angstrom": 0.55, "dopants": {"Be": {"effective_coordination_number": 3.48, "oxygen_bond_angstrom": 1.609, "share_of_its_oxygens_on_Si": 0.14, "share_of_its_oxygens_on_Hf": 1.0}, "C": {"effective_coordination_number": 2.36, "oxygen_bond_angstrom": 1.218, "share_of_its_oxygens_on_Si": 0.0, "share_of_its_oxygens_on_Hf": 0.4}}, "Si_O_Si_bridges": 44, "oxygens_on_one_Si": 8, "O_O_bonds": 0}, "structure_from_the_learned_potentials": {"cell_angstrom": [10.5, 10.5, 28.0], "elements": "Si O Si Si Si O O O O Si O O Si O O O O O Si O O Si O O Si Si O Si O Si O O O O Si O O Si O Si O O O Si Si O Si Si Si O Si O O O Si O O O O O O O O Si O O O O O Si O O O Hf Hf Hf Hf Hf Hf O Hf O Hf O O O O O Hf Hf O O O O Hf O O O Hf O O O O O Hf O O O O Hf Hf Hf Hf O O O O O O O O Hf O Hf O O O Hf O O O O Hf O O O O Hf O Hf O O Hf O O O C O O C O O Be Be", "tags": "1111011000111011111000110010011000100100011110010011110001100100001101111212212111112121222112222111121212112122121122111121122111221122222212221111111111", "positions_angstrom": [[8.579, 9.072, 12.211], [9.113, 0.028, 12.704], [5.834, 9.172, 11.184], [2.608, 7.833, 9.556], [8.864, 7.868, 6.52], [9.922, 2.385, 12.238], [3.735, 3.148, 16.98], [5.533, 2.681, 6.857], [7.373, 4.471, 6.217], [2.384, 2.802, 9.073], [2.89, 7.29, 13.426], [9.258, 4.019, 10.416], [4.622, 4.908, 11.929], [10.433, 10.126, 8.748], [3.236, 9.356, 9.575], [9.118, 1.431, 9.961], [8.819, 8.502, 10.651], [3.27, 1.623, 9.804], [7.856, 7.664, 9.599], [9.747, 3.645, 5.568], [7.304, 3.575, 8.661], [9.928, 2.061, 5.948], [5.195, 6.114, 12.927], [9.091, 7.937, 13.216], [4.35, 5.27, 8.977], [6.373, 3.944, 7.368], [1.949, 7.318, 10.953], [0.784, 9.171, 7.736], [3.167, 4.187, 8.858], [3.682, 3.03, 15.312], [5.333, 3.583, 12.479], [6.188, 0.344, 5.838], [8.029, 0.079, 7.684], [1.421, 7.861, 8.422], [10.029, 2.626, 10.644], [2.064, 2.247, 7.61], [4.922, 0.519, 8.191], [6.119, 3.0, 13.776], [10.311, 8.581, 6.599], [8.949, 4.845, 6.35], [3.718, 6.763, 9.057], [0.72, 6.09, 13.125], [7.33, 2.083, 13.205], [8.454, 4.646, 9.201], [4.101, 0.254, 9.552], [1.906, 10.106, 7.053], [2.13, 1.106, 6.476], [8.904, 1.566, 13.227], [5.07, 1.144, 6.691], [5.334, 5.141, 7.709], [4.459, 7.592, 13.283], [5.101, 7.719, 14.757], [5.26, 0.086, 10.673], [7.888, 6.049, 9.791], [7.746, 10.481, 6.078], [3.649, 1.097, 5.893], [9.071, 6.394, 5.845], [5.119, 5.039, 10.39], [3.825, 4.529, 14.708], [9.815, 1.931, 7.578], [0.899, 1.515, 5.478], [4.608, 8.501, 11.986], [9.45, 4.824, 7.907], [9.256, 0.728, 8.516], [8.181, 7.773, 8.005], [7.981, 8.925, 5.638], [3.002, 5.113, 11.923], [9.319, 1.878, 14.752], [8.751, 1.072, 5.361], [2.063, 6.41, 12.322], [6.365, 8.245, 9.943], [1.022, 2.828, 9.997], [6.714, 8.381, 17.683], [7.167, 9.068, 22.21], [2.368, 7.438, 17.285], [8.917, 6.484, 21.111], [5.414, 1.233, 21.108], [3.75, 4.651, 18.502], [5.414, 6.482, 21.112], [10.498, 3.396, 17.23], [6.952, 4.754, 18.538], [9.016, 8.892, 18.522], [8.98, 1.945, 16.666], [0.765, 6.267, 16.748], [1.913, 10.363, 22.579], [0.205, 0.799, 16.959], [0.17, 5.076, 20.632], [2.048, 6.23, 18.985], [0.166, 9.071, 22.211], [1.914, 6.483, 21.115], [0.162, 10.325, 20.627], [1.945, 1.012, 18.964], [6.653, 4.31, 14.686], [3.663, 10.32, 20.624], [0.166, 3.819, 22.213], [7.166, 2.346, 20.821], [1.913, 2.669, 22.636], [6.689, 5.861, 16.771], [8.432, 7.396, 17.179], [2.177, 2.453, 15.238], [8.922, 5.971, 18.691], [8.917, 7.92, 22.638], [3.011, 0.266, 16.642], [5.414, 10.361, 22.581], [7.254, 10.249, 18.437], [0.166, 7.601, 20.82], [7.872, 3.657, 17.07], [8.799, 5.842, 15.535], [8.913, 10.362, 22.585], [3.565, 10.205, 18.538], [8.916, 1.233, 21.11], [3.666, 9.069, 22.209], [0.096, 10.119, 18.554], [1.915, 7.923, 22.639], [2.83, 2.098, 12.59], [7.507, 0.646, 16.76], [7.167, 10.319, 20.625], [3.664, 7.595, 20.823], [9.626, 8.313, 15.964], [5.482, 6.296, 19.007], [1.714, 0.133, 12.084], [5.191, 5.793, 15.301], [0.165, 2.353, 20.818], [1.725, 2.237, 17.175], [6.975, 9.297, 12.295], [7.166, 7.596, 20.822], [8.912, 5.111, 22.582], [10.08, 6.949, 14.568], [8.914, 1.022, 18.965], [4.146, 8.396, 17.987], [5.415, 2.669, 22.635], [3.662, 5.068, 20.629], [0.386, 5.055, 18.325], [5.433, 3.66, 18.89], [7.163, 5.07, 20.627], [3.664, 2.346, 20.821], [5.413, 5.11, 22.585], [3.664, 3.818, 22.212], [8.917, 2.67, 22.638], [1.912, 1.235, 21.107], [1.955, 3.737, 18.655], [5.416, 7.92, 22.635], [7.166, 3.817, 22.21], [1.915, 5.112, 22.592], [5.012, 2.254, 14.722], [3.328, 10.248, 14.472], [2.885, 9.945, 15.541], [3.857, 5.992, 16.911], [2.262, 8.813, 15.806], [2.276, 1.109, 12.363], [1.704, 8.934, 18.51], [5.387, 0.519, 18.896], [5.444, 7.593, 18.116], [7.701, 4.742, 15.856]]}, "structure_after_r2SCAN": {"cell_angstrom": [10.5, 10.5, 28.0], "elements": "Si O Si Si Si O O O O Si O O Si O O O O O Si O O Si O O Si Si O Si O Si O O O O Si O O Si O Si O O O Si Si O Si Si Si O Si O O O Si O O O O O O O O Si O O O O O Si O O O Hf Hf Hf Hf Hf Hf O Hf O Hf O O O O O Hf Hf O O O O Hf O O O Hf O O O O O Hf O O O O Hf Hf Hf Hf O O O O O O O O Hf O Hf O O O Hf O O O O Hf O O O O Hf O Hf O O Hf O O O C O O C O O Be Be", "tags": "1111011000111011111000110010011000100100011110010011110001100100001101111212212111112121222112222111121212112122121122111121122111221122222212221111111111", "positions_angstrom": [[8.627, 8.976, 12.066], [9.471, -0.255, 12.603], [5.876, 9.148, 11.198], [2.616, 7.826, 9.54], [8.864, 7.868, 6.52], [10.187, 2.221, 12.166], [4.372, 2.602, 16.838], [5.533, 2.681, 6.857], [7.373, 4.471, 6.217], [2.384, 2.802, 9.073], [3.094, 6.988, 13.421], [9.244, 3.977, 10.45], [4.843, 4.707, 11.859], [10.433, 10.126, 8.748], [3.199, 9.356, 9.564], [9.101, 1.422, 9.96], [8.892, 8.446, 10.529], [3.249, 1.607, 9.806], [7.854, 7.619, 9.567], [9.747, 3.645, 5.568], [7.304, 3.575, 8.661], [9.928, 2.061, 5.948], [5.408, 5.853, 12.91], [8.8, 7.665, 12.994], [4.35, 5.27, 8.977], [6.373, 3.944, 7.368], [2.09, 7.253, 10.968], [0.784, 9.171, 7.736], [3.167, 4.187, 8.858], [4.162, 2.542, 15.181], [5.643, 3.363, 12.284], [6.188, 0.344, 5.838], [8.029, 0.079, 7.684], [1.421, 7.861, 8.422], [10.063, 2.598, 10.604], [2.064, 2.247, 7.61], [4.922, 0.519, 8.191], [6.461, 2.676, 13.522], [10.311, 8.581, 6.599], [8.949, 4.845, 6.35], [3.718, 6.763, 9.057], [0.869, 5.84, 12.85], [7.692, 1.786, 12.983], [8.463, 4.618, 9.207], [4.082, 0.24, 9.543], [1.906, 10.106, 7.053], [2.13, 1.106, 6.476], [9.244, 1.283, 13.102], [5.07, 1.144, 6.691], [5.334, 5.141, 7.709], [4.668, 7.337, 13.38], [5.388, 7.268, 14.832], [5.163, 0.009, 10.722], [7.896, 6.016, 9.798], [7.746, 10.481, 6.078], [3.649, 1.097, 5.893], [9.071, 6.394, 5.845], [5.23, 4.987, 10.312], [4.22, 4.064, 14.623], [9.815, 1.931, 7.578], [0.899, 1.515, 5.478], [4.879, 8.287, 12.115], [9.45, 4.824, 7.907], [9.256, 0.728, 8.516], [8.181, 7.773, 8.005], [7.981, 8.925, 5.638], [3.212, 4.914, 11.85], [9.715, 1.488, 14.627], [8.751, 1.072, 5.361], [2.296, 6.224, 12.227], [6.387, 8.229, 9.942], [1.012, 2.863, 9.934], [7.614, 7.601, 17.725], [7.918, 8.327, 22.199], [2.955, 6.83, 17.34], [9.668, 5.743, 21.1], [6.165, 0.491, 21.098], [4.457, 4.006, 18.457], [6.165, 5.741, 21.101], [11.142, 2.782, 17.283], [7.619, 4.132, 18.452], [9.958, 8.244, 18.296], [9.629, 1.402, 16.549], [1.094, 5.905, 17.138], [2.664, 9.622, 22.568], [0.874, 0.233, 16.89], [0.92, 4.334, 20.621], [2.783, 5.534, 18.999], [0.917, 8.33, 22.2], [2.665, 5.741, 21.104], [0.913, 9.584, 20.616], [2.692, 0.365, 18.934], [7.042, 3.889, 14.503], [4.414, 9.579, 20.614], [0.917, 3.078, 22.202], [7.917, 1.604, 20.81], [2.664, 1.928, 22.625], [7.108, 5.164, 16.689], [9.448, 6.691, 17.082], [2.703, 1.86, 15.208], [9.566, 5.209, 18.745], [9.668, 7.179, 22.627], [3.743, -0.316, 16.634], [6.165, 9.62, 22.57], [8.056, 9.513, 18.405], [0.917, 6.86, 20.81], [8.472, 3.076, 16.891], [9.215, 5.292, 15.362], [9.664, 9.62, 22.574], [4.349, 9.518, 18.51], [9.667, 0.492, 21.099], [4.417, 8.327, 22.198], [0.899, 9.587, 18.533], [2.666, 7.181, 22.628], [3.002, 2.088, 12.546], [8.268, 0.007, 16.779], [7.918, 9.577, 20.614], [4.415, 6.854, 20.812], [10.232, 7.69, 15.569], [6.168, 5.622, 18.982], [1.983, 0.005, 12.405], [5.607, 5.321, 15.228], [0.916, 1.612, 20.807], [2.407, 1.626, 17.173], [7.115, 9.511, 12.133], [7.917, 6.854, 20.811], [9.663, 4.37, 22.571], [9.988, 6.544, 14.034], [9.676, 0.297, 18.999], [4.923, 7.728, 17.927], [6.166, 1.928, 22.624], [4.412, 4.327, 20.618], [1.048, 4.381, 18.448], [6.132, 2.99, 18.814], [7.914, 4.328, 20.616], [4.415, 1.605, 20.81], [6.164, 4.369, 22.574], [4.415, 3.076, 22.201], [9.668, 1.928, 22.627], [2.663, 0.493, 21.096], [2.676, 3.073, 18.649], [6.166, 7.179, 22.624], [7.916, 3.076, 22.199], [2.666, 4.371, 22.581], [5.413, 1.805, 14.421], [4.001, 9.524, 14.483], [3.555, 9.315, 15.588], [4.349, 5.37, 16.884], [2.889, 8.24, 15.922], [2.493, 1.047, 12.493], [2.497, 8.318, 18.609], [6.182, -0.219, 18.879], [6.244, 6.906, 18.048], [8.101, 4.202, 15.733]]}, "run_times": ["melt and quench of 2 cells with the learned potential PET-MAD, 64 runs (154 atoms): 2,190 to 4,213 s each on 4 vCPUs (AMD EPYC, Intel Xeon).", "r²SCAN relaxation, 121 runs (154 atoms): 111 to 4,008 s each on 16 vCPUs (AMD EPYC, Intel Xeon).", "HSE06 single point, 4 runs (154 atoms): 328 to 388 s each on 16 vCPUs (AMD EPYC)."]}